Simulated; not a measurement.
{"formula": "MgAu5Sb", "space_group": "P4/mmm", "property": "orbital make-up of the electronic states", "method": {"name": "r²SCAN, with Löwdin's projections of the states", "program": "our DFT code", "known_error": "In our tests on 61 crystals, our DFT code and VASP agreed within 0.05 eV on a centre and 1 point on a share nine times in ten, but another choice of orbitals often changes a share by 10 to 60% of itself, and typically moves a centre by 0.1 eV, or by 0.3 for an early metal's d and 0.7 for a metal's p."}, "notes": ["Our DFT code projects the states on free atoms' orbitals, made orthogonal by Löwdin's method, and our own script averages over energy, so counts and shares are approximate.", "A shell's centre is the mean energy of the middle 80% of its filled states, over all its element's atoms, and its marks are the means around their 10% and 90% points. Its count includes its share of the bonds, so a formally empty shell has one too.", "Energies are from the Fermi level, and states are counted down to −12 eV, or −17 for Sb 5s and Sb 5p. A shell may have gaps between its marks, so its centre is a mean and needn't be a level. Weight in a distant band can pull a mark far out, and the centre too.", "Densities of states are of both spins, and are converged to about 5%, except beside narrow peaks and in dips. Those at the Fermi level are averaged over about 0.1 eV, so beside a steep edge they take in its tail.", "These states are calculated without spin–orbit coupling, which would split Au 5d and Sb 5p."], "caution": "Some of these results are doubtful; see the notes after them.", "values": {"filled_shells": {"Au 5d": {"electrons_per_atom": 9.7, "centre_eV": -4.69, "lower_mark_eV": -6.4, "upper_mark_eV": -3.0}, "Sb 5s": {"electrons_per_atom": 1.9, "centre_eV": -9.32, "lower_mark_eV": -11.2, "upper_mark_eV": -2.2}, "Sb 5p": {"electrons_per_atom": 3.5, "centre_eV": -3.65, "lower_mark_eV": -6.9, "upper_mark_eV": -0.5}}, "states_at_the_fermi_level_per_eV_per_atom": 0.38, "mean_states_per_eV_per_atom_in_ranges_from_the_fermi_level": {"−1.5 to 0 eV": 0.35, "−0.3 to 0 eV": 0.38, "0 to 0.3 eV": 0.33, "0 to 1.5 eV": 0.31}, "shares_at_the_fermi_level_percent": {"Sb 5p": 28, "Au 5d": 20, "Sb 5s": 2, "the rest": 50}, "states_at_the_fermi_level_per_eV_per_atom_of_its_element": {"Au 5d": 0.11, "Sb 5s": 0.061, "Sb 5p": 0.74}}, "structure": {"cell": {"a": 4.085, "c": 8.237}, "sites": [["Mg", "1a", 0, 0, 0], ["Au", "1c", 0.5, 0.5, 0], ["Au", "4i", 0, 0.5, 0.2498], ["Sb", "1d", 0.5, 0.5, 0.5]], "relaxed_in": "r²SCAN", "starting_structure": "a calculated one from the Alexandria database"}, "ground_state": {"method": "r²SCAN", "program": "our DFT code", "energy_above_hull_meV_per_atom": 69, "magnetic_order": "none"}, "notes_on_the_results": {"notes": ["Within 1.5 eV of the Fermi level the density of states, per eV and atom and averaged over about 0.1 eV, is highest (0.41) at −0.55 eV. Within 1.5 eV of the Fermi level it is lowest (0.27) at +1.05 eV.", "The rest of the states lies in shells that aren't named, such as most elements' outer s, or in no orbital, as between the atoms. At the Fermi level it is so large that the named shells are a poor description. Most metals' empty p shells aren't projected on, so their neighbours' counts and shares take in part of that weight."]}, "run_times": {"this_property": ["Our DFT code, r²SCAN single point with density of states (7 atoms, 405 k-points, 2,048-point k-mesh for the density of states): 36 s on 4 vCPUs (AMD EPYC)."]}}